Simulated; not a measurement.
{"formula": "Ca3Ni3Ga", "space_group": "Cmcm", "property": "orbital make-up of the electronic states", "method": {"name": "r²SCAN, with Löwdin's projections of the states", "program": "our DFT code", "known_error": "In our tests on 61 crystals, our DFT code and VASP agreed within 0.05 eV on a centre and 1 point on a share nine times in ten, but another choice of orbitals often changes a share by 10 to 60% of itself, and typically moves a centre by 0.1 eV, or by 0.3 for an early metal's d and 0.7 for a metal's p."}, "notes": ["Our DFT code projects the states on free atoms' orbitals, made orthogonal by Löwdin's method, and our own script averages over energy, so counts and shares are approximate.", "A shell's centre is the mean energy of the middle 80% of its filled states, over all its element's atoms, and its marks are the means around their 10% and 90% points. Its count includes its share of the bonds, so a formally empty shell has one too.", "Energies are from the Fermi level, and states are counted down to −12 eV, or −17 for Ga 4s and Ga 4p. A shell may have gaps between its marks, so its centre is a mean and needn't be a level. Weight in a distant band can pull a mark far out, and the centre too.", "Densities of states are of both spins, and are converged to about 5%, except beside narrow peaks and in dips. Those at the Fermi level are averaged over about 0.1 eV, so beside a steep edge they take in its tail.", "The rest of the states lies in shells that aren't named, such as most elements' outer s, or in no orbital, as between the atoms. Most metals' empty p shells aren't projected on, so their neighbours' counts and shares take in part of that weight.", "The empty d shell of Ca is projected on for the shares, and not for the counts.", "The d shell of Ca is wide enough to take in part of the neighbours' states, so its weight at the Fermi level can be too high."], "structure": {"cell": {"a": 4.108, "b": 10.451, "c": 12.929}, "sites": [["Ca", "4c", 0, 0.0097, 0.25], ["Ca", "8f", 0, 0.276, 0.6061], ["Ni", "4c", 0, 0.3284, 0.25], ["Ni", "8f", 0, 0.4352, 0.0856], ["Ga", "4a", 0, 0, 0]], "relaxed_in": "r²SCAN", "starting_structure": "a calculated one from the Alexandria database"}, "values": {"filled_shells": {"Ni 3d": {"electrons_per_atom": 9.0, "centre_eV": -1.66, "lower_mark_eV": -2.5, "upper_mark_eV": -0.8}, "Ga 4s": {"electrons_per_atom": 1.5, "centre_eV": -6.63, "lower_mark_eV": -7.9, "upper_mark_eV": -2.3}, "Ga 4p": {"electrons_per_atom": 2.9, "centre_eV": -2.61, "lower_mark_eV": -4.5, "upper_mark_eV": -0.6}}, "states_at_the_fermi_level_per_eV_per_atom": 0.52, "mean_states_per_eV_per_atom_in_ranges_from_the_fermi_level": {"−1.5 to 0 eV": 1.26, "−0.3 to 0 eV": 0.55, "0 to 0.3 eV": 0.57, "0 to 1.5 eV": 0.63}, "shares_at_the_fermi_level_percent": {"Ni 3d": 39, "Ca 3d": 23, "Ga 4p": 14, "Ga 4s": 2, "the rest": 22}, "states_at_the_fermi_level_per_eV_per_atom_of_its_element": {"Ca 3d": 0.28, "Ni 3d": 0.46, "Ga 4s": 0.065, "Ga 4p": 0.5}}, "ground_state": {"method": "r²SCAN", "program": "our DFT code", "energy_above_hull_meV_per_atom": 16, "magnetic_order": "none"}, "notes_on_the_results": {"notes": ["Within 1.5 eV of the Fermi level the density of states, per eV and atom and averaged over about 0.1 eV, is highest (3.55) at the lower end of that range. Within 1.5 eV of the Fermi level it is lowest (0.50) at +0.05 eV."]}, "run_times": {"this_property": ["Our DFT code, r²SCAN single point with density of states, 2 runs (14 atoms, 243 k-points, 1,445-point k-mesh for the density of states): 52 to 58 s each on 16 vCPUs (AMD EPYC).", "Of these, the runs added for the analysis of the shells (methods run: r²SCAN) used 15 vCPU-minutes.", "Of these, the runs added for the analysis of the Fermi level (methods run: r²SCAN) used 14 vCPU-minutes.", "A calculation may also rest on runs that weren't added for it."]}}